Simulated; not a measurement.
{"formula": "ScFe3Ge2", "space_group": "P6/mmm", "property": "electric field gradients and quadrupole couplings", "method": {"name": "r²SCAN", "program": "dft", "known_error": "In our tests on 74 crystals, none a known magnet or with a U, 83 quadrupole couplings lay typically 10% from the measured ones, but small ones can be far off, and in four salts with nearly degenerate d orbitals Fe's Mössbauer splittings were mostly 1.6 to 3 times too large."}, "notes": ["The gradients are for atoms at rest. Vzz is the tensor's principal value of largest size. A coupling is the size of eQVzz/h, for the isotope's tabulated quadrupole moment Q (Stone, IAEA, INDC(NDS)-0833, 2021).", "The gradients are those of the magnetic state, whose order, uneven filling of the orbitals or slight distortion can give a site a gradient or an asymmetry that the structure's symmetry forbids. Where it makes a site's atoms differ, the largest is given. An NQR line leaves out the hyperfine field of that order, which would split it.", "The remaining notes are on the crystal's structure and ground state.", "r²SCAN puts the magnetic metals Cr, Fe and Co too low in energy beside many of their compounds, so one that has been made can seem unstable, most of all where that element is among its competing phases.", "r²SCAN can give a metal moments that are too large, or that the real one lacks, and can choose the wrong order."], "caution": "Some of these results are doubtful; see the notes after them.", "structure": {"cell": {"a": 5.067, "c": 3.922}, "sites": [["Sc", "1a", 0, 0, 0], ["Fe", "3g", 0.5, 0, 0.5], ["Ge", "2c", "1/3", "2/3", 0]], "relaxed_in": "r²SCAN", "starting_structure": "a calculated one from the Alexandria database"}, "values": {"sites": {"Sc": {"Vzz_1e21_V_per_m2": 0.27, "asymmetry": 0.0, "Vzz_axis": "along c", "isotope": "45Sc", "quadrupole_coupling_size_MHz": 1.45, "highest_NQR_line_MHz": 0.312}, "Fe": {"Vzz_1e21_V_per_m2": -2.43, "asymmetry": 0.99}, "Ge": {"Vzz_1e21_V_per_m2": -12.5, "asymmetry": 0.0, "isotope": "73Ge", "quadrupole_coupling_size_MHz": 59.4, "highest_NQR_line_MHz": 9.89}}}, "ground_state": {"method": "r²SCAN", "program": "dft", "energy_above_hull_meV_per_atom": 80, "magnetic_order": "antiferromagnetic"}, "notes_on_the_results": {"notes": ["At Fe and Ge, a coarser mesh of k-points may change the gradient by up to a quarter, or by 0.04 × 10²¹ V/m² where it is small.", "Where the asymmetry is near 1, Vzz's sign and axis say little.", "The remaining notes are on the crystal's structure and ground state.", "Another structure of this formula, one from Alexandria in space group P6_3/mmc, lies 37 meV per atom below the crystal."]}, "run_times": {"this_property": ["r²SCAN single point with electric field gradients, 2 runs (12 atoms, spin-polarised): 18 s (700 k-points) and 29 s (1,352 k-points) on 16 vCPUs (Intel Xeon)."]}}